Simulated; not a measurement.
{"formula": "TlYFeCl6", "space_group": "C2", "property": "band gap", "method": {"name": "HSE06, without phonons or spin–orbit coupling, but for the values that name the coupling", "program": "dft", "known_error": "In our tests on 44 magnetic insulators of 3d metals, HSE06 missed the measured gap, mostly an edge of absorption, by 0.7 eV on average, and was usually too wide."}, "notes": ["The least direct gap is taken within one spin.", "HSE06's band edges were sought on its k-mesh, at points where the ground state's bands lie at or near their edges, and where its own levels pointed to a narrower gap. So a place that symmetry doesn't fix is usually taken from those bands, and is only rough.", "Excitations within a partly filled d shell can absorb light far below this gap.", "That is with the moments along c, and is only an estimate, since a magnet's band edges may be other states in the two methods.", "Coordinates of k are in the reciprocal axes of the conventional cell.", "The remaining notes are on the crystal's structure and ground state.", "The crystal's structure is within 0.1 Å of space group P312.", "r²SCAN+U+rVV10 can choose the wrong magnetic order, or give one to a crystal that really has none.", "With a U, an order of the d orbitals can distort a crystal far more than it really does."], "caution": "The crystal's structure or ground state is in some doubt; see the notes after the results.", "structure": {"cell": {"a": 6.688, "b": 11.566, "c": 6.779, "beta": 90.3}, "sites": [["Tl", "2a", 0, 0, 0], ["Y", "2b", 0, 0.3309, 0.5], ["Fe", "2b", 0, 0.6663, 0.5], ["Cl", "4c", 0.1261, 0.5077, 0.7149], ["Cl", "4c", 0.1732, 0.8097, 0.714], ["Cl", "4c", 0.1987, 0.1838, 0.7214]], "relaxed_in": "r²SCAN+U+rVV10 (U = 2.5 eV on Fe)", "starting_structure": "a calculated one from the Alexandria database"}, "values": {"band_gap_eV": 3.77, "gap_type": "indirect", "valence_top_at": "near k = (0.47, 0, 0.31)", "conduction_bottom_at": "near k = (0.67, 0, −0.22)", "least_direct_gap_eV": 3.81, "least_direct_gap_at": "zone-boundary point k = (0.5, 0.5, 0)", "band_gap_with_spin_orbit_eV": 3.72, "sizes_of_the_largest_moments_within_atomic_spheres_μB": {"Fe": 3.63}}, "ground_state": {"method": "r²SCAN+U+rVV10", "program": "dft", "energy_above_hull_meV_per_atom": 41, "band_gap_eV": 3.13, "band_gap_with_spin_orbit_eV": 3.07, "magnetic_order": "ferromagnetic", "kind_of_order_is_decided_in_this_method": false}, "notes_on_the_results": {"notes": ["Both edges belong to the minority spin.", "The gap with spin–orbit coupling is HSE06's, less the 0.05 eV that the coupling takes from the gap in r²SCAN+U+rVV10 on this structure.", "The remaining notes are on the crystal's structure and ground state.", "The crystal's relaxation began in space group P312 with 9 atoms in the primitive cell, and didn't keep that symmetry.", "The magnetic order is undecided, since the lowest states are too close to rank with confidence.", "The gap depends on the order: in r²SCAN+U+rVV10 and on the same k-points, another state, with opposed spins and no net moment, has a gap that is 0.08 eV wider."]}, "run_times": {"this_property": ["HSE06 single point with band energies (9 atoms, 3×3×3 k-mesh, bands at 7 k-points, spin-polarised): 65 s on 16 vCPUs (Intel Xeon)."]}}